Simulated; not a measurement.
{"material": "P4/mmm MnIr(110) on I4/mmm Pt₂Si(101)", "family": "joints between two conductors", "design": {"substrate": "Pt2Si", "film": "MnIr", "fit": 1}, "method": "One abrupt interface between two stoichiometric slabs in vacuum, at 0 K, with the film strained to the substrate. Indices are on the axes of each space group's standard setting. Each crystal was relaxed beforehand in r²SCAN+rVV10 in VASP. The learned potential PET-MAD ranked its faces and endings, and with D3 chose the arrangement, and but for magnetic metals and some other magnets set the film's thinning and inner displacements and each slab's far face, which DFT holds as they are. r²SCAN+rVV10 in our DFT code (PAW, 480 eV, dipole correction) relaxed up to 6 Å on each side of the interface, and the same atoms of each slab alone, for up to three pairs of endings. The values are those of the pair with the highest work of separation less the cost of its two cuts, which is the potential's less what the bare slabs gain in DFT.", "check_against_measurements": {"summary": "The works were compared with published values for 30 pairs. The 6 pairs of solid elements, whose values rest on estimated surface energies, were 0.27 J/m² off (root mean square), but the 24 of a metal on a carbide, nitride or boride, mostly measured as liquid drops and then raised by 28% (the median by which the solid metals' calculated surface energies exceed their liquids' measured surface tensions), were 1.3 J/m² too high on average, and their differences hardly beat predicting none (1.15 against 1.26 J/m²). The work functions of 41 faces, nearly all of elements, were 0.31 eV off, and 0.11 eV too low on average. Works between other compounds, and the distance, are unchecked. About a fifth of the library was added after this comparison: most of its magnets, ordered alloys and semimetals, every crystal of over 24 atoms, and those with Pr, Nd or a noble gas.", "properties": {"work of separation": {"bar": "missed, with an error in a change of 1.18 J/m², against a bar of 0.45 and 1.44 for predicting no change", "least_change_taken_as_resolved": "1.45 J/m²"}, "contact potential": {"bar": "missed, with an error in a change of 0.41 eV, against a bar of 0.30 and 0.82 for predicting no change", "least_change_taken_as_resolved": "0.45 eV"}}}, "warnings": ["r²SCAN often makes a magnetic metal's moments too large, as it may MnIr's.", "Nothing tests how far the two crystals would react in time, or whether this interface could be grown. Other faces, endings or oxygen contents can give very different values."], "substrate": {"formula": "Pt2Si", "space_group": "I4/mmm", "lattice_lengths_A": [3.938, 3.938, 5.954], "face": "(101)", "cells_in_the_ending": 1, "outer_planes_before_relaxing": "Pt, Si at 0.8 Å, Pt at 1.6 Å", "on_the_relaxed_bare_face": "each element's outermost atom lies at a depth of 0.0 Å for Pt and 0.5 Å for Si", "bare_work_function_eV": 5.04}, "film": {"formula": "MnIr", "space_group": "P4/mmm", "lattice_lengths_A": [2.728, 2.728, 3.598], "face": "(110)", "cells_in_the_ending": 1, "outer_planes_before_relaxing": "MnIr, MnIr at 1.9 Å", "on_the_relaxed_bare_face": "each element's outermost atom lies at a depth of 0.0 Å for Mn and 0.1 Å for Ir", "note": "The lattice lengths are the unstrained crystal's, and the bare levels the strained film's.", "bare_work_function_eV": 4.86}, "fit": "2 cells of MnIr(110) on 2 of Pt₂Si(101), with [1-10] along [010], in 28.1 Å² and 48 atoms; the film is strained by +2.1% and −0.8% in the plane and −0.7% along its normal", "values": {"work_of_separation_J_per_m2": 3.53, "shortest_distance_across_A": 2.46, "contact_potential_eV": -0.18}, "standard_errors": {}, "definitions": {"work_of_separation_J_per_m2": "The energy to part the interface into two relaxed slabs, with the film still strained.", "shortest_distance_across_A": "The shortest distance between an atom of the substrate and one of the film.", "contact_potential_eV": "The film's work function less the substrate's, on the bare faces that join."}, "search": ["the learned potential PET-MAD, with D3's dispersion, relaxed 32 placings, and has a work of separation of 4.07 J/m² for this one", "Pt₂Si ends, before relaxing and in one cell of its face, in Pt, Si at 0.8 Å, Pt at 1.6 Å", "MnIr ends, before relaxing and in one cell of its face, in MnIr, MnIr at 1.9 Å", "MnIr's (110) is (100) on the fcc-like axes that are often used for it", "the potential has no spin, and was given V in place of Mn", "in the search, magnetic MnIr kept its bulk's structure throughout"], "other_endings": [], "bonding": "shortest distance across 2.46 Å (Mn–Pt, the film's atom first); contacts within 1.17 times their covalent radii and 0.7 Å of both atoms' shortest: Mn–Pt 7.1 per nm² at 2.46 Å, Ir–Si 7.1 per nm² at 2.54–2.55 Å, Ir–Pt 14.2 per nm² at 2.80–2.94 Å", "magnetism": ["bulk MnIr is antiferromagnetic, with 3.4 µB on Mn, which came lowest from 6 collinear starts in VASP's r²SCAN before it was relaxed, by 252 meV for each magnetic atom; longer and non-collinear orders weren't tried, and the real crystal's may differ", "in our DFT code's spheres, which differ from VASP's, its magnetic atoms nearest the interface have 3.6 µB on Mn, against 3.9 µB on Mn at the bare face; inside the slab they have 3.4 µB on Mn", "MnIr's cells are counted as magnetic ones, and its slab's moments needn't cancel", "with spins started as in the bulk, the joined cell has 0.4 µB, and its parts 0.2"], "moments_of_the_structures_atoms_bohr_magnetons": [0.0, 0.0, 0.0, 0.0, 0.0, 0.0, 0.01, -0.0, 0.0, 0.01, -0.01, 0.06, 0.0, 0.0, 0.0, 0.0, 0.0, 0.0, 0.01, -0.0, 0.0, 0.01, -0.01, 0.06, 0.1, -3.87, 3.51, 0.1, 0.05, -3.38, 3.44, -0.06, -0.07, -3.42, 3.55, 0.01, 0.1, -3.87, 3.51, 0.1, 0.05, -3.38, 3.44, -0.06, -0.07, -3.42, 3.55, 0.01], "structure": {"cell_A": [[3.938, 0.0, 0.0], [0.0, 7.139, 0.0], [0.0, 0.0, 35.84]], "symbols": "Pt Si Pt Pt Si Pt Pt Si Pt Pt Si Pt Pt Si Pt Pt Si Pt Pt Si Pt Pt Si Pt Ir Mn Mn Ir Ir Mn Mn Ir Ir Mn Mn Ir Ir Mn Mn Ir Ir Mn Mn Ir Ir Mn Mn Ir", "substrate_atoms": 24, "positions_from_the_learned_potential_A": [[1.97, 1.59, 6.61], [3.94, 0.38, 7.09], [3.94, 2.79, 8.05], [3.94, 0.42, 9.63], [3.94, 2.77, 10.46], [1.97, 1.55, 11.27], [3.94, 2.64, 12.91], [1.98, 1.43, 13.7], [0.03, 0.22, 14.54], [2.02, 1.45, 16.07], [3.88, 0.34, 17.24], [0.06, 2.68, 17.51], [3.94, 5.16, 6.61], [1.97, 3.95, 7.09], [1.97, 6.36, 8.05], [1.97, 3.99, 9.63], [1.97, 6.34, 10.46], [3.94, 5.12, 11.27], [1.97, 6.21, 12.91], [3.92, 5.0, 13.7], [1.94, 3.79, 14.54], [3.9, 5.02, 16.07], [2.03, 3.91, 17.23], [1.91, 6.25, 17.5], [2.95, 4.24, 29.23], [0.98, 2.46, 29.23], [2.95, 2.46, 27.31], [0.98, 4.24, 27.31], [2.95, 4.24, 25.39], [0.98, 2.46, 25.39], [2.95, 2.46, 23.48], [0.98, 4.24, 23.48], [2.95, 4.24, 21.56], [0.98, 2.46, 21.56], [2.95, 2.46, 19.65], [0.98, 4.24, 19.65], [2.95, 0.67, 29.23], [0.98, 6.03, 29.23], [2.95, 6.03, 27.31], [0.98, 0.67, 27.31], [2.95, 0.67, 25.39], [0.98, 6.03, 25.39], [2.95, 6.03, 23.48], [0.98, 0.67, 23.48], [2.95, 0.67, 21.56], [0.98, 6.03, 21.56], [2.95, 6.03, 19.65], [0.98, 0.67, 19.65]], "relaxed_positions_A": [[1.97, 1.59, 6.61], [3.94, 0.38, 7.09], [3.94, 2.79, 8.05], [3.94, 0.42, 9.63], [3.94, 2.77, 10.46], [1.97, 1.55, 11.27], [3.94, 2.64, 12.91], [1.98, 1.42, 13.71], [0.02, 0.22, 14.55], [2.0, 1.43, 16.08], [3.88, 0.31, 17.24], [0.06, 2.65, 17.52], [3.94, 5.16, 6.61], [1.97, 3.95, 7.09], [1.97, 6.36, 8.05], [1.97, 3.99, 9.63], [1.97, 6.34, 10.46], [3.94, 5.12, 11.27], [1.97, 6.21, 12.91], [3.93, 4.99, 13.71], [1.95, 3.79, 14.55], [3.9, 5.0, 16.08], [2.02, 3.88, 17.24], [1.91, 6.22, 17.52], [2.95, 4.27, 29.23], [0.98, 2.49, 29.23], [2.95, 2.49, 27.31], [0.98, 4.27, 27.31], [2.95, 4.27, 25.4], [0.98, 2.49, 25.4], [2.95, 2.49, 23.48], [0.98, 4.27, 23.47], [2.96, 4.28, 21.55], [0.97, 2.49, 21.53], [2.89, 2.49, 19.71], [1.05, 4.29, 19.56], [2.95, 0.7, 29.23], [0.98, 6.06, 29.23], [2.95, 6.06, 27.31], [0.98, 0.7, 27.31], [2.95, 0.7, 25.4], [0.98, 6.06, 25.4], [2.95, 6.06, 23.48], [0.98, 0.71, 23.47], [2.94, 0.71, 21.55], [0.99, 6.06, 21.53], [3.02, 6.06, 19.71], [0.91, 0.72, 19.56]], "largest_force_eV_per_A": 0.067}, "run_times": ["structure search with the learned potential PET-MAD and D3 (48 atoms): 85 s on 16 vCPUs (AMD EPYC).", "r²SCAN+rVV10 relaxation of a slab in our DFT code, 3 runs (24 to 48 atoms): 27 to 197 s each on 16 vCPUs (AMD EPYC, Intel Xeon).", "r²SCAN+rVV10 single point of a slab in our DFT code, 3 runs (24 to 48 atoms): 23 to 228 s each on 16 vCPUs (AMD EPYC)."]}